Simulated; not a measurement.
{"material": "amorphous Ca₀.₈La₀.₂O₁.₁ on Si", "family": "amorphous insulators on silicon, germanium and other cubic channels", "design": {"channel": "Si", "host": "Ca", "guest": "La", "share": 0.2, "nitrogen": 0}, "what": "one periodic stack of amorphous Ca₀.₈La₀.₂O₁.₁ and Si(001), with two interfaces", "formula": "Ca48La12O82Si88", "method": "A stack is periodic, with two abrupt interfaces on Si(001), and has no native oxide, interlayer, hydrogen or fixed charge. The insulator has just enough extra anions to take the electrons of the faces' cut bonds. The insulator was melted and quenched between the faces by the learned potential PET-MAD, with every mass set to 25 u, under restraints that keep the channel whole, its back bonds free of anions, the anions apart and the film unpolarised. Then r²SCAN relaxed it for up to about eight steps at one k-point, with the channel's inner planes held, and lined up the two sides by the potentials at their atoms. The insulator's edges are medians over 6 cells of the glass alone, which PET-MAD quenched and r²SCAN relaxed. They are from PBE0 with 1/ε∞ of exact exchange, in one snapshot of PET-MAD's zero-point and 300 K vibrations. The channel's edges are HSE06's at r²SCAN's lattice, with the valence edge raised as spin–orbit coupling raises r²SCAN's. The code is our DFT code, but for the channel's lattice and spin–orbit shift and the glass's ε∞, which are VASP's.", "check_against_measurements": {"summary": "This method failed its check, against internal photoemission from one group on 12 channels and photoemission from seven groups on silicon. Between channels, a change in the insulator's conduction edge over the channel's valence edge was 0.68 eV off (root mean square), where 0.5 was allowed and predicting no change gives 0.70. A change of insulator was 0.69 eV off for electrons, against 0.64, and 0.87 for holes, against 0.92. Without silica, both were about twice as far off as predicting no change. Against internal photoemission, the conduction edges of insulators other than silica lay 0.5 eV too low on silicon, on average, and 0.5 eV too high on germanium. Barriers for holes were 0.7 eV too high on average, and Al₂O₃'s and HfO₂'s on silicon 0.9 to 2.3 eV too high. Nine of the alloy channels weren't compared, SiGe among them. The channel's gap, which the barrier for electrons subtracts, is unchecked, as are the density, the permittivity and the bonds.", "properties": {}}, "caveats": ["The potential feels no long-range field, and it sets where the ions near the interface end up, and so the interface's dipole. Melting eight pairs again in r²SCAN moved their mean barriers by up to 0.7 eV, and the standard errors leave that out.", "A stack has a gap if r²SCAN gives it over 0.3 eV at its one k-point. The others are averaged in, and the mean is unsound if they are the majority.", "By our own rule, a cell is partly crystallised if its cations' strongest Bragg peak is over half a perfect crystal's. Glassy ones have 0.15 to 0.4 of it, and some lie between.", "The hybrid's gaps of these glasses can miss those of real films by about 2 eV either way. Silica's is 9.9 eV against a measured 8.9 (Afanas'ev and Stesmans, 2000)."], "this_stack": {"electron_barrier_ev": 1.261, "hole_barrier_ev": 2.298, "r2scan_gap_at_one_k_point_ev": 1.209}, "mean_of_all_stacks": {"electron_barrier_ev": 1.241, "hole_barrier_ev": 2.318, "percent_with_a_gap": 90.0}, "partly_crystallised": false, "strongest_bragg_peak_of_the_cations": 0.32, "mean_atom_of_the_channel_faces": {"bonds_to_insulator_anions": 2.0, "bonds_to_insulator_cations": 0.0, "bonds_along_the_face": 0.0, "share_with_under_four_bonds": 0.0}, "largest_force_left_ev_angstrom": 0.501, "quench_ps": 13.8, "structure_from_learned_potential": {"lattice_angstrom": [[10.88, 0.0, 0.0], [0.0, 10.88, 0.0], [0.0, 0.0, 37.264]], "sites_fractional": [["Si", 0.0149, 0.0206, 0.365], ["Si", 0.2367, 0.2264, 0.3653], ["Si", 0.0089, 0.5226, 0.3677], ["Si", 0.2265, 0.7353, 0.3677], ["Si", 0.5263, 0.0299, 0.3638], ["Si", 0.7394, 0.2367, 0.3576], ["Si", 0.5316, 0.5129, 0.3679], ["Si", 0.7295, 0.7335, 0.3699], ["Si", 0.1223, 0.3759, 0.333], ["Si", 0.3778, 0.1273, 0.3269], ["Si", 0.1235, 0.8742, 0.3286], ["Si", 0.3782, 0.6237, 0.334], ["Si", 0.6251, 0.3798, 0.3261], ["Si", 0.8766, 0.1191, 0.3255], ["Si", 0.6265, 0.8744, 0.3309], ["Si", 0.8723, 0.6303, 0.3296], ["Si", 0.0026, 0.2532, 0.2926], ["Si", 0.251, 0.9986, 0.2919], ["Si", 0.9978, 0.7511, 0.292], ["Si", 0.2511, 0.4999, 0.295], ["Si", 0.5, 0.2531, 0.2908], ["Si", 0.7487, 0.9937, 0.2916], ["Si", 0.4976, 0.7499, 0.2943], ["Si", 0.7536, 0.5037, 0.2916], ["Si", 0.125, 0.125, 0.2555], ["Si", 0.375, 0.375, 0.2555], ["Si", 0.125, 0.625, 0.2555], ["Si", 0.375, 0.875, 0.2555], ["Si", 0.625, 0.125, 0.2555], ["Si", 0.875, 0.375, 0.2555], ["Si", 0.625, 0.625, 0.2555], ["Si", 0.875, 0.875, 0.2555], ["Si", 0.0, 0.0, 0.219], ["Si", 0.25, 0.25, 0.219], ["Si", 0.0, 0.5, 0.219], ["Si", 0.25, 0.75, 0.219], ["Si", 0.5, 0.0, 0.219], ["Si", 0.75, 0.25, 0.219], ["Si", 0.5, 0.5, 0.219], ["Si", 0.75, 0.75, 0.219], ["Si", 0.125, 0.375, 0.1825], ["Si", 0.375, 0.125, 0.1825], ["Si", 0.125, 0.875, 0.1825], ["Si", 0.375, 0.625, 0.1825], ["Si", 0.625, 0.375, 0.1825], ["Si", 0.875, 0.125, 0.1825], ["Si", 0.625, 0.875, 0.1825], ["Si", 0.875, 0.625, 0.1825], ["Si", 0.0, 0.25, 0.146], ["Si", 0.25, 0.0, 0.146], ["Si", 0.0, 0.75, 0.146], ["Si", 0.25, 0.5, 0.146], ["Si", 0.5, 0.25, 0.146], ["Si", 0.75, 0.0, 0.146], ["Si", 0.5, 0.75, 0.146], ["Si", 0.75, 0.5, 0.146], ["Si", 0.125, 0.125, 0.1095], ["Si", 0.375, 0.375, 0.1095], ["Si", 0.125, 0.625, 0.1095], ["Si", 0.375, 0.875, 0.1095], ["Si", 0.625, 0.125, 0.1095], ["Si", 0.875, 0.375, 0.1095], ["Si", 0.625, 0.625, 0.1095], ["Si", 0.875, 0.875, 0.1095], ["Si", 0.0019, 0.9996, 0.0719], ["Si", 0.2497, 0.251, 0.0715], ["Si", 0.0064, 0.4981, 0.0738], ["Si", 0.2508, 0.749, 0.0729], ["Si", 0.4999, 0.9993, 0.0731], ["Si", 0.7531, 0.2484, 0.0729], ["Si", 0.501, 0.5008, 0.0717], ["Si", 0.752, 0.7474, 0.0724], ["Si", 0.1347, 0.3865, 0.0346], ["Si", 0.3732, 0.1212, 0.0357], ["Si", 0.1246, 0.8701, 0.0355], ["Si", 0.3772, 0.6292, 0.0351], ["Si", 0.6304, 0.3744, 0.0361], ["Si", 0.8839, 0.1308, 0.0349], ["Si", 0.6253, 0.8728, 0.0366], ["Si", 0.885, 0.6228, 0.0376], ["Si", 0.995, 0.2805, 0.9987], ["Si", 0.2679, 0.9735, 0.9995], ["Si", 0.0197, 0.7274, 0.9977], ["Si", 0.2395, 0.5316, 0.9948], ["Si", 0.5203, 0.2281, 0.0016], ["Si", 0.734, 0.0181, 0.0028], ["Si", 0.4812, 0.7729, 0.9981], ["Si", 0.7828, 0.4801, 0.0021], ["O", 0.7843, 0.6725, 0.8983], ["Ca", 0.7861, 0.1017, 0.4245], ["O", 0.0525, 0.588, 0.759], ["O", 0.2303, 0.7997, 0.4069], ["Ca", 0.858, 0.6422, 0.7675], ["O", 0.1584, 0.9974, 0.6132], ["Ca", 0.5075, 0.0248, 0.8505], ["Ca", 0.7599, 0.0223, 0.7513], ["Ca", 0.1198, 0.7907, 0.6262], ["O", 0.7016, 0.5602, 0.4747], ["O", 0.041, 0.7282, 0.6798], ["O", 0.297, 0.6999, 0.7386], ["O", 0.4713, 0.9908, 0.4025], ["O", 0.5063, 0.0749, 0.4805], ["Ca", 0.1016, 0.8069, 0.7343], ["La", 0.9789, 0.1547, 0.6754], ["Ca", 0.7655, 0.3791, 0.7327], ["O", 0.9607, 0.7794, 0.9606], ["O", 0.4809, 0.2693, 0.9615], ["Ca", 0.2352, 0.795, 0.4783], ["La", 0.2512, 0.0701, 0.7593], ["O", 0.1305, 0.1166, 0.3725], ["O", 0.2243, 0.7546, 0.8723], ["O", 0.9313, 0.3276, 0.7001], ["Ca", 0.7829, 0.2557, 0.5971], ["La", 0.0698, 0.3109, 0.9041], ["Ca", 0.5105, 0.355, 0.8773], ["Ca", 0.0004, 0.7278, 0.8866], ["Ca", 0.3978, 0.6322, 0.6021], ["O", 0.8849, 0.8415, 0.752], ["O", 0.3662, 0.0181, 0.8943], ["Ca", 0.8003, 0.7473, 0.4803], ["Ca", 0.4872, 0.7539, 0.5294], ["O", 0.7051, 0.0767, 0.5737], ["Ca", 0.9104, 0.1236, 0.858], ["Ca", 0.993, 0.9735, 0.4693], ["O", 0.2092, 0.0188, 0.9622], ["O", 0.4607, 0.4546, 0.7308], ["O", 0.1345, 0.0212, 0.7077], ["O", 0.2973, 0.3286, 0.8937], ["La", 0.9969, 0.0015, 0.9429], ["O", 0.2005, 0.4628, 0.6902], ["O", 0.3484, 0.0764, 0.8141], ["Ca", 0.2457, 0.4871, 0.7514], ["O", 0.5102, 0.4455, 0.4058], ["O", 0.448, 0.7541, 0.4698], ["Ca", 0.7151, 0.2673, 0.8151], ["O", 0.305, 0.5029, 0.9574], ["O", 0.7276, 0.7368, 0.6356], ["O", 0.5081, 0.3275, 0.8191], ["Ca", 0.438, 0.3595, 0.538], ["Ca", 0.3873, 0.3639, 0.6804], ["Ca", 0.3325, 0.0534, 0.5097], ["Ca", 0.3922, 0.8209, 0.9085], ["O", 0.5311, 0.7267, 0.9594], ["O", 0.5478, 0.8287, 0.8672], ["Ca", 0.7446, 0.7583, 0.9512], ["O", 0.6305, 0.6225, 0.3786], ["La", 0.2976, 0.0489, 0.6643], ["Ca", 0.0029, 0.5261, 0.7031], ["O", 0.6593, 0.3867, 0.9165], ["Ca", 0.4994, 0.6559, 0.7267], ["O", 0.1198, 0.628, 0.3733], ["Ca", 0.2623, 0.0094, 0.4137], ["O", 0.4772, 0.5652, 0.8897], ["O", 0.9715, 0.9816, 0.4054], ["O", 0.7045, 0.2477, 0.4589], ["O", 0.1254, 0.6275, 0.9866], ["O", 0.4757, 0.6039, 0.6608], ["O", 0.7759, 0.9715, 0.4729], ["Ca", 0.6675, 0.5336, 0.6568], ["O", 0.2511, 0.2762, 0.7686], ["La", 0.9848, 0.4761, 0.8245], ["O", 0.6344, 0.1676, 0.8714], ["O", 0.195, 0.9989, 0.4684], ["O", 0.7117, 0.7403, 0.5352], ["O", 0.7766, 0.7837, 0.4082], ["Ca", 0.5663, 0.906, 0.4508], ["O", 0.1406, 0.9028, 0.7934], ["O", 0.9466, 0.523, 0.4068], ["O", 0.8819, 0.3767, 0.9836], ["O", 0.3118, 0.8654, 0.5333], ["Ca", 0.2621, 0.5485, 0.8888], ["O", 0.0726, 0.2297, 0.965], ["O", 0.4985, 0.0343, 0.6395], ["Ca", 0.1625, 0.1767, 0.59], ["O", 0.8092, 0.0394, 0.6877], ["La", 0.2864, 0.2853, 0.8294], ["O", 0.4071, 0.1572, 0.7102], ["Ca", 0.6734, 0.5241, 0.5334], ["O", 0.3763, 0.8757, 0.9865], ["Ca", 0.7829, 0.4273, 0.4348], ["Ca", 0.9903, 0.7481, 0.4126], ["Ca", 0.3501, 0.9379, 0.5881], ["Ca", 0.521, 0.5053, 0.9489], ["La", 0.6949, 0.1868, 0.9272], ["Ca", 0.5269, 0.1835, 0.5994], ["Ca", 0.6773, 0.1383, 0.5112], ["O", 0.434, 0.3772, 0.4806], ["La", 0.7155, 0.8636, 0.5838], ["Ca", 0.6115, 0.1352, 0.6847], ["O", 0.8205, 0.0668, 0.8071], ["O", 0.3029, 0.23, 0.4037], ["La", 0.629, 0.6568, 0.8588], ["O", 0.1137, 0.1796, 0.8567], ["O", 0.6288, 0.1234, 0.9927], ["O", 0.6361, 0.1335, 0.3761], ["O", 0.615, 0.8297, 0.7091], ["Ca", 0.9422, 0.8936, 0.8087], ["O", 0.7844, 0.5791, 0.7083], ["O", 0.3566, 0.1632, 0.5611], ["Ca", 0.1362, 0.4147, 0.6346], ["O", 0.8152, 0.2831, 0.3916], ["La", 0.4917, 0.2466, 0.4395], ["O", 0.7302, 0.5567, 0.9685], ["O", 0.8992, 0.1631, 0.9178], ["O", 0.7769, 0.9702, 0.9633], ["O", 0.8867, 0.3382, 0.8614], ["O", 0.2712, 0.2537, 0.6366], ["O", 0.5135, 0.8126, 0.5885], ["Ca", 0.3252, 0.1663, 0.9325], ["Ca", 0.2017, 0.9788, 0.855], ["O", 0.3163, 0.8285, 0.6446], ["O", 0.2085, 0.4979, 0.825], ["Ca", 0.5254, 0.8236, 0.6531], ["La", 0.8148, 0.8051, 0.6898], ["O", 0.0421, 0.5172, 0.8941], ["O", 0.9998, 0.9406, 0.8832], ["O", 0.4749, 0.5585, 0.5491], ["O", 0.0095, 0.7771, 0.4701], ["Ca", 0.8351, 0.4834, 0.9157], ["Ca", 0.5016, 0.5599, 0.458], ["Ca", 0.2684, 0.654, 0.6775], ["O", 0.6419, 0.3232, 0.5535], ["Ca", 0.4783, 0.2801, 0.7592], ["O", 0.9469, 0.6905, 0.8269], ["O", 0.9864, 0.2644, 0.6151], ["O", 0.2024, 0.5978, 0.6165], ["Ca", 0.1935, 0.7054, 0.8107], ["O", 0.6345, 0.3067, 0.644], ["O", 0.8026, 0.4493, 0.789], ["O", 0.6666, 0.2059, 0.7465]]}, "structure_after_r2scan": {"lattice_angstrom": [[10.88, 0.0, 0.0], [0.0, 10.88, 0.0], [0.0, 0.0, 37.264]], "sites_fractional": [["Si", 0.0137, 0.0193, 0.3652], ["Si", 0.2367, 0.2233, 0.3669], ["Si", 0.0119, 0.5197, 0.3662], ["Si", 0.2246, 0.7362, 0.3667], ["Si", 0.5237, 0.0269, 0.3643], ["Si", 0.7379, 0.2346, 0.3575], ["Si", 0.5221, 0.5099, 0.3642], ["Si", 0.7215, 0.7271, 0.3694], ["Si", 0.1248, 0.3724, 0.333], ["Si", 0.3756, 0.1258, 0.3277], ["Si", 0.1211, 0.8746, 0.3284], ["Si", 0.374, 0.6255, 0.332], ["Si", 0.6255, 0.3783, 0.3253], ["Si", 0.8759, 0.1184, 0.3254], ["Si", 0.6244, 0.8727, 0.3309], ["Si", 0.8693, 0.6264, 0.3299], ["Si", 0.0028, 0.252, 0.2926], ["Si", 0.2499, 0.9984, 0.2919], ["Si", 0.9956, 0.7494, 0.2921], ["Si", 0.2494, 0.4987, 0.2942], ["Si", 0.4985, 0.2507, 0.2909], ["Si", 0.7479, 0.9926, 0.2915], ["Si", 0.4971, 0.7497, 0.2934], ["Si", 0.7529, 0.5024, 0.2909], ["Si", 0.125, 0.125, 0.2555], ["Si", 0.375, 0.375, 0.2555], ["Si", 0.125, 0.625, 0.2555], ["Si", 0.375, 0.875, 0.2555], ["Si", 0.625, 0.125, 0.2555], ["Si", 0.875, 0.375, 0.2555], ["Si", 0.625, 0.625, 0.2555], ["Si", 0.875, 0.875, 0.2555], ["Si", 0.0, 0.0, 0.219], ["Si", 0.25, 0.25, 0.219], ["Si", 0.0, 0.5, 0.219], ["Si", 0.25, 0.75, 0.219], ["Si", 0.5, 0.0, 0.219], ["Si", 0.75, 0.25, 0.219], ["Si", 0.5, 0.5, 0.219], ["Si", 0.75, 0.75, 0.219], ["Si", 0.125, 0.375, 0.1825], ["Si", 0.375, 0.125, 0.1825], ["Si", 0.125, 0.875, 0.1825], ["Si", 0.375, 0.625, 0.1825], ["Si", 0.625, 0.375, 0.1825], ["Si", 0.875, 0.125, 0.1825], ["Si", 0.625, 0.875, 0.1825], ["Si", 0.875, 0.625, 0.1825], ["Si", 0.0, 0.25, 0.146], ["Si", 0.25, 0.0, 0.146], ["Si", 0.0, 0.75, 0.146], ["Si", 0.25, 0.5, 0.146], ["Si", 0.5, 0.25, 0.146], ["Si", 0.75, 0.0, 0.146], ["Si", 0.5, 0.75, 0.146], ["Si", 0.75, 0.5, 0.146], ["Si", 0.125, 0.125, 0.1095], ["Si", 0.375, 0.375, 0.1095], ["Si", 0.125, 0.625, 0.1095], ["Si", 0.375, 0.875, 0.1095], ["Si", 0.625, 0.125, 0.1095], ["Si", 0.875, 0.375, 0.1095], ["Si", 0.625, 0.625, 0.1095], ["Si", 0.875, 0.875, 0.1095], ["Si", 0.0008, 0.0005, 0.0721], ["Si", 0.249, 0.252, 0.0713], ["Si", 0.0075, 0.4971, 0.0738], ["Si", 0.2497, 0.7514, 0.0726], ["Si", 0.4988, 0.001, 0.0725], ["Si", 0.7504, 0.2493, 0.074], ["Si", 0.4975, 0.5031, 0.0723], ["Si", 0.75, 0.7502, 0.0728], ["Si", 0.1325, 0.3839, 0.0335], ["Si", 0.3739, 0.1259, 0.0348], ["Si", 0.1255, 0.8757, 0.0349], ["Si", 0.3751, 0.6305, 0.0348], ["Si", 0.6243, 0.3736, 0.038], ["Si", 0.8792, 0.1323, 0.0365], ["Si", 0.6237, 0.8738, 0.0356], ["Si", 0.8848, 0.626, 0.0394], ["Si", 0.983, 0.2803, 0.9997], ["Si", 0.2678, 0.983, 0.998], ["Si", 0.0211, 0.7274, 0.9993], ["Si", 0.2384, 0.5307, 0.9947], ["Si", 0.522, 0.2323, 0.0001], ["Si", 0.7341, 0.0221, 0.0029], ["Si", 0.476, 0.7755, 0.9971], ["Si", 0.7728, 0.4845, 0.0066], ["O", 0.7996, 0.6767, 0.9065], ["Ca", 0.7773, 0.0839, 0.4227], ["O", 0.0297, 0.5771, 0.7637], ["O", 0.2326, 0.7984, 0.4063], ["Ca", 0.8196, 0.6166, 0.7684], ["O", 0.1337, 0.9641, 0.6147], ["Ca", 0.5215, 0.0053, 0.8488], ["Ca", 0.7387, 0.9907, 0.7516], ["Ca", 0.0954, 0.7558, 0.6295], ["O", 0.7122, 0.548, 0.4682], ["O", 0.0188, 0.6994, 0.6832], ["O", 0.2909, 0.6666, 0.7437], ["O", 0.4754, 0.9888, 0.404], ["O", 0.4862, 0.0832, 0.4822], ["Ca", 0.0714, 0.7865, 0.7369], ["La", 0.961, 0.1222, 0.6733], ["Ca", 0.7547, 0.3481, 0.7282], ["O", 0.9591, 0.7789, 0.9627], ["O", 0.4911, 0.2792, 0.9598], ["Ca", 0.2249, 0.7804, 0.4753], ["La", 0.2377, 0.0426, 0.7601], ["O", 0.1289, 0.1145, 0.3744], ["O", 0.2253, 0.7255, 0.8667], ["O", 0.9226, 0.312, 0.6928], ["Ca", 0.7638, 0.2264, 0.596], ["La", 0.0736, 0.2875, 0.9006], ["Ca", 0.5184, 0.3541, 0.8761], ["Ca", 0.0003, 0.7095, 0.8854], ["Ca", 0.3676, 0.5928, 0.6058], ["O", 0.8623, 0.8137, 0.7524], ["O", 0.3722, 0.9762, 0.8893], ["Ca", 0.7905, 0.7333, 0.4804], ["Ca", 0.4567, 0.7093, 0.5302], ["O", 0.6833, 0.0418, 0.5729], ["Ca", 0.932, 0.091, 0.8523], ["Ca", 0.9841, 0.9619, 0.4684], ["O", 0.2155, 0.0351, 0.9604], ["O", 0.4404, 0.4166, 0.7328], ["O", 0.1103, 0.9913, 0.7089], ["O", 0.3054, 0.3127, 0.8917], ["La", 0.0024, 0.9906, 0.94], ["O", 0.1779, 0.4384, 0.6961], ["O", 0.3603, 0.0494, 0.8096], ["Ca", 0.2369, 0.4543, 0.7555], ["O", 0.4877, 0.4375, 0.4005], ["O", 0.4426, 0.7448, 0.4697], ["Ca", 0.7267, 0.2485, 0.8131], ["O", 0.3046, 0.5029, 0.9573], ["O", 0.7055, 0.706, 0.6348], ["O", 0.5157, 0.2942, 0.819], ["Ca", 0.4201, 0.3315, 0.5358], ["Ca", 0.3489, 0.3226, 0.6857], ["Ca", 0.3174, 0.0309, 0.5118], ["Ca", 0.4119, 0.7779, 0.8998], ["O", 0.5259, 0.7282, 0.9584], ["O", 0.5692, 0.8062, 0.8598], ["Ca", 0.7415, 0.7651, 0.9565], ["O", 0.6172, 0.62, 0.3792], ["La", 0.2747, 0.0118, 0.6662], ["Ca", 0.985, 0.507, 0.7085], ["O", 0.6865, 0.4032, 0.9096], ["Ca", 0.4918, 0.6156, 0.7261], ["O", 0.1191, 0.6281, 0.3725], ["Ca", 0.2645, 0.0077, 0.4152], ["O", 0.4746, 0.5632, 0.8898], ["O", 0.9644, 0.9764, 0.4049], ["O", 0.7091, 0.2326, 0.4596], ["O", 0.1225, 0.6251, 0.9865], ["O", 0.4565, 0.5744, 0.6634], ["O", 0.7625, 0.9585, 0.473], ["Ca", 0.6463, 0.5033, 0.6546], ["O", 0.2373, 0.2469, 0.7696], ["La", 0.9815, 0.4639, 0.8219], ["O", 0.5951, 0.1588, 0.8834], ["O", 0.1856, 0.9858, 0.4686], ["O", 0.6775, 0.7093, 0.5319], ["O", 0.7705, 0.7769, 0.4076], ["Ca", 0.5536, 0.907, 0.455], ["O", 0.1233, 0.8735, 0.7942], ["O", 0.9538, 0.5138, 0.4059], ["O", 0.8715, 0.3827, 0.987], ["O", 0.2937, 0.8404, 0.5325], ["Ca", 0.261, 0.5272, 0.8862], ["O", 0.0376, 0.227, 0.963], ["O", 0.4725, 0.0022, 0.6378], ["Ca", 0.1424, 0.1494, 0.593], ["O", 0.7909, 0.0065, 0.6862], ["La", 0.2943, 0.2542, 0.8295], ["O", 0.3895, 0.122, 0.711], ["Ca", 0.6362, 0.4822, 0.5221], ["O", 0.3735, 0.8808, 0.987], ["Ca", 0.8113, 0.407, 0.4373], ["Ca", 0.9801, 0.7399, 0.4111], ["Ca", 0.3243, 0.9009, 0.5893], ["Ca", 0.5192, 0.5056, 0.9478], ["La", 0.713, 0.1993, 0.928], ["Ca", 0.5122, 0.1483, 0.5973], ["Ca", 0.6692, 0.122, 0.5114], ["O", 0.4769, 0.4029, 0.4817], ["La", 0.6847, 0.8265, 0.5817], ["Ca", 0.5941, 0.1033, 0.6826], ["O", 0.7989, 0.0354, 0.808], ["O", 0.3019, 0.2257, 0.4058], ["La", 0.6677, 0.6368, 0.8627], ["O", 0.134, 0.1432, 0.8589], ["O", 0.6292, 0.1262, 0.9911], ["O", 0.6315, 0.1338, 0.3752], ["O", 0.5941, 0.8006, 0.7092], ["Ca", 0.9192, 0.8573, 0.8098], ["O", 0.7539, 0.5528, 0.7086], ["O", 0.332, 0.1464, 0.5623], ["Ca", 0.0911, 0.3822, 0.6426], ["O", 0.8134, 0.2734, 0.3924], ["La", 0.4983, 0.2547, 0.4404], ["O", 0.7167, 0.5596, 0.973], ["O", 0.9028, 0.1393, 0.9094], ["O", 0.7841, 0.9768, 0.9639], ["O", 0.9078, 0.2946, 0.8486], ["O", 0.22, 0.2152, 0.6451], ["O", 0.4858, 0.7745, 0.5888], ["Ca", 0.3639, 0.1376, 0.9239], ["Ca", 0.2065, 0.9418, 0.8539], ["O", 0.2928, 0.7917, 0.6458], ["O", 0.2083, 0.4722, 0.8221], ["Ca", 0.5035, 0.7907, 0.6533], ["La", 0.7918, 0.7768, 0.6892], ["O", 0.0352, 0.4963, 0.8922], ["O", 0.0066, 0.9134, 0.8813], ["O", 0.445, 0.5187, 0.5546], ["O", 0.0006, 0.7663, 0.4688], ["Ca", 0.8538, 0.4963, 0.928], ["Ca", 0.5217, 0.5734, 0.4459], ["Ca", 0.2495, 0.6237, 0.6819], ["O", 0.626, 0.2909, 0.5504], ["Ca", 0.4736, 0.2399, 0.7604], ["O", 0.876, 0.6631, 0.8298], ["O", 0.962, 0.2278, 0.6137], ["O", 0.1712, 0.561, 0.622], ["Ca", 0.2201, 0.6838, 0.8049], ["O", 0.6225, 0.2695, 0.6416], ["O", 0.7998, 0.4174, 0.784], ["O", 0.6581, 0.1762, 0.7424]]}, "definitions": "The barrier for holes is the channel's valence edge less the insulator's, and that for electrons is the insulator's conduction edge less the channel's. By our own rule, the glass's valence edge passes over one filled level for every 20 anions, which in oxides usually puts it 0.2 to 0.7 eV under the highest, and with nitrogen can put it further. Its conduction edge passes over up to as many empty levels that are spread over fewer than ten atoms.", "run_times": ["r²SCAN and HSE06 on the channel's crystal in our DFT code (8 atoms): 26 s on 16 vCPUs (Intel Xeon).", "melt, quench and vibrations of the glass with PET-MAD, 6 runs (105 atoms): 1,251 to 3,013 s each on 4 vCPUs (AMD EPYC, Intel Xeon).", "r²SCAN relaxation of the glass in our DFT code, 6 runs (105 atoms): 116 to 1,186 s each on 16 vCPUs (AMD EPYC, Intel Xeon).", "levels of the glass in our DFT code, once with HSE06 and twice with dielectric-dependent PBE0, 6 runs (105 atoms): 296 to 961 s each on 16 vCPUs (AMD EPYC, Intel Xeon).", "melt and quench of the insulator on the channel with PET-MAD, 10 runs (230 atoms): 523 to 1,324 s each on 16 vCPUs (AMD EPYC, Intel Xeon).", "r²SCAN relaxation of the stack in our DFT code, 10 runs (230 atoms): 202 to 426 s each on 16 vCPUs (AMD EPYC, Intel Xeon)."]}